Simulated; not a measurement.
{"formula": "WCo3", "space_group": "P6_3/mmc", "property": "Bader charges", "method": {"name": "r²SCAN, with Bader's analysis of the density", "program": "our DFT code", "known_error": "In our tests on over 100 crystals, our DFT code's and VASP's mean charges of an element differed by 0.01 e in the median, and by about 0.3 e at most, in perchlorates, where our DFT code's match a calculation with all the electrons."}, "notes": ["A Bader charge is not an oxidation state: in a salt it's usually smaller, and in an alloy it also counts how the atoms share the space.", "Our own script averages the atoms' charges, and gives any maximum of the density on a bond between two like atoms of a non-metal or metalloid to those atoms.", "Electrons between the atoms, as in an electride, count as an atom's unless the density has a maximum there.", "The values leave out spin–orbit coupling.", "The remaining notes are on the crystal's structure and ground state.", "r²SCAN puts the magnetic metals Cr, Fe and Co too low in energy beside many of their compounds, so one that has been made can seem unstable, most of all where that element is among its competing phases.", "A non-collinear magnetic order, of which none was calculated, may be lower.", "r²SCAN can give a metal moments that are too large, or that the real one lacks, and can choose the wrong order."], "caution": "The crystal's structure or ground state is in some doubt; see the notes after the results.", "values": {"mean_charges_e": {"W": 0.71, "Co": -0.24}, "mean_basin_volumes_Å3": {"W": 13.5, "Co": 10.8}}, "structure": {"cell": {"a": 5.071, "c": 4.131}, "sites": [["W", "2c", "1/3", "2/3", 0.25], ["Co", "6h", 0.8373, 0.6746, 0.25]], "relaxed_in": "r²SCAN", "starting_structure": "a measured one from the Crystallography Open Database"}, "ground_state": {"method": "r²SCAN", "program": "our DFT code", "energy_above_hull_meV_per_atom": 88, "magnetic_order": "antiferromagnetic"}, "notes_on_the_results": {"notes": ["The remaining notes are on the crystal's structure and ground state.", "Learned potentials relaxed some other structures of this formula and put them higher, and DFT didn't calculate them, so one may still be lower.", "In its magnetic order, a distortion strains the crystal by up to 0.6% and shifts atoms by up to 0.01 Å, which is averaged out in the structure that is given."]}, "run_times": {"this_property": ["Our DFT code, r²SCAN single point with Bader charges (16 atoms, 448 k-points, spin-polarised): 65 s on 16 vCPUs (Intel Xeon)."]}}